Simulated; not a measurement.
{"formula": "Cd4SeS3", "space_group": "Pmn2_1", "property": "point defect", "of": {"defect": "F on Se's site"}, "method": {"name": "DD-RSH-CAM supercell at one k-point, with the atoms held where r²SCAN+rVV10 left them after a search in PBEsol, and corrected for its size", "program": "VASP 6.6.1, with our DFT code for the band gap and the permittivities, and pydefect 0.10.1 for the correction", "known_error": "Seventeen donors' levels were 0.19 eV from measured ones on average, but the six deeper than 0.1 eV were 0.4 off and the worst 1.7."}, "notes": ["Charges from +1 to −1 were calculated, in a supercell of 48 atoms whose images lie 9.9 Å apart. There, at one mean-value k-point, away from Γ, VASP relaxed 13 defect structures with PBEsol, and then, with r²SCAN+rVV10, the best at each charge that the defect held. A relaxation stops, often at its first step in the second functional, once it is predicted to gain under 4 meV more in the first or 8 meV in the second, and that gain is counted. One that runs out of steps may have up to 50 meV left. The size correction (after Kumagai and Oba) uses a static permittivity of 8.8 to 9.4 by axis.", "VASP then ran DD-RSH-CAM on four of the defect's structures and on the perfect cell, with the atoms held. Those are the states that were stable in r²SCAN or might become so, and the hybrid hasn't tested any other charge. The valence-band top is the perfect cell's highest level, moved by r²SCAN's step from its k-point to the true top, and the gap of 2.6 eV is DD-RSH-CAM's by our DFT code. DD-RSH-CAM's share of exact exchange falls from 100% at short range to 18% at long range, which is the inverse of the crystal's electronic permittivity, and is half way between at 0.4 Å.", "Only the nearest neighbours are listed, so longer bonds may be left out.", "The remaining notes are on the crystal's structure and ground state.", "The gap in r²SCAN+rVV10 is typically 20 to 30% too narrow, by our tests."], "caution": "Some of these results are doubtful; see the notes after them.", "values": {"host_band_gap_eV": 2.61, "stable_charges": [1, -1], "further_charges_may_be_stable": true, "transition_levels": [{"charges": "+1/-1", "above_valence_band_eV": 2.53, "below_conduction_band_eV": 0.08}]}, "structure": {"cell": {"a": 8.371, "b": 7.25, "c": 6.812}, "sites": [["Cd", "2a", 0, 0.163, 0], ["Cd", "2a", 0, 0.8217, 0.4838], ["Cd", "4b", 0.2439, 0.6624, 0.9828], ["Se", "2a", 0, 0.1649, 0.6116], ["S", "2a", 0, 0.8295, 0.1113], ["S", "4b", 0.2491, 0.3342, 0.1104]], "relaxed_in": "r²SCAN+rVV10", "starting_structure": "a calculated one from the Alexandria database"}, "ground_state": {"method": "r²SCAN+rVV10", "program": "our DFT code", "energy_above_hull_meV_per_atom": 2, "magnetic_order": "none"}, "notes_on_the_results": {"notes": ["As the Fermi level rises through the gap, the defect's charge goes from +1 to −1. (+1/−1) lies 2.53 eV above the valence-band top and 0.08 eV below the conduction-band bottom. It takes more than one electron at once, but there the charge 0 lies 0.06 eV higher by a hydrogen-like estimate, so near that a negative U isn't shown.", "Counting from the valence-band top, the study from r²SCAN+rVV10's energies, in HSE06's gap of 2.0 eV, has (+1/−1) at 1.92 eV. That puts (+1/−1) 0.13 eV below HSE06's conduction-band bottom.", "At a charge of +1, it has 3 Cd at 2.36 to 2.40 Å, where Se had 4 Cd at 2.64 Å (of which 1 Cd is now 3.73 Å away), and lies 0.5 Å off the site. At a charge of −1, it has 3 Cd at 2.22 to 2.56 Å, where Se had 4 Cd at 2.64 Å (of which 1 Cd is now 3.23 Å away), and lies 1.4 Å off the site, and 2 Cd atoms have moved 0.8 Å towards the defect's site.", "The level (+1/−1) lies so near the conduction-band bottom that the charge −1 may not be stable."]}, "run_times": {"this_property": ["Our DFT code, r²SCAN DFPT permittivity and Born charges with their ground state (16 atoms, 72 k-points, further k-points of its own for the field's response): 4.4 min on 16 vCPUs (Intel Xeon).", "Our DFT code, RPA@r²SCAN dielectric matrix at one q-point with its ground state (16 atoms, 2 k-points, 1,725 empty bands, 150 eV screening cutoff): 61 s on 16 vCPUs (AMD EPYC).", "Our DFT code, DD-RSH-CAM single point (16 atoms, 32 k-points): 6.2 min on 16 vCPUs (Intel Xeon).", "Our DFT code, r²SCAN single point, 2 runs (16 atoms): 15 s (24 k-points) and 40 s (96 k-points) on 4 vCPUs (AMD EPYC).", "Our DFT code, r²SCAN single point with band energies (16 atoms, 24 k-points, bands at 72 k-points): 18 s on 16 vCPUs (AMD EPYC).", "Our DFT code, r²SCAN single point with band energies (16 atoms, 24 k-points, bands at 5 k-points): 21 s on 4 vCPUs (AMD EPYC).", "Our DFT code, HSE06 single point (16 atoms, 36 k-points): 2.8 min on 16 vCPUs (AMD EPYC).", "Our DFT code, r²SCAN single point with band energies (16 atoms, 54 k-points, bands at 4 k-points): 33 s on 4 vCPUs (Intel Xeon Platinum 8259CL).", "Our DFT code, r²SCAN DFPT Γ-point phonons, permittivity and Born charges with their ground state (16 atoms, 36 k-points, 100-point k-mesh for the density and further k-points of its own for the field's response): 7.2 min on 4 vCPUs (Intel Xeon 6975P-C).", "pydefect, finite-size charge corrections, 16 runs: 2 to 3 s each on 4 vCPUs, summing to 37 s.", "Its runs, timed or not, include those on the perfect crystal, and the semilocal search for the defect's structures."]}}